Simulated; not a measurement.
{"material": "amorphous SiO₂/largely crystalline HfO₂ with an oxide layer of 75% Sr and 25% Mo", "family": "dipole layers between amorphous silica and largely crystalline hafnia", "design": {"dopant": "Sr", "codopant": "Mo", "share": 25}, "added_cations_1e14_per_cm2": {"Mo": 1.81, "Sr": 5.44}, "method": "Learned potentials made this structure. NEP89 quenched the two films, and PET-MAD relaxed them, and then, with every mass set to 25 u, melted the middle of the stack at 5000 K, held it at 3200 K for 4.5 ps, cooled it to 1400 K in 9 ps and then to 100 K, and relaxed it. r²SCAN at 500 eV (PAW, Γ point, dipole correction) then relaxed it for up to 12 steps, towards 0.12 eV/Å. Atoms tagged 0 stayed where the potentials put them, and those tagged 2 moved as one body. The undoped stacks' and crystalline oxides' values were calculated beforehand in the DFT code, with the same PAW files. A threshold shift is the vacuum step of a blank, which is the same stack with a layer of HfO₂, less this stack's.", "check_against_measurements": "This method missed its check: for six elements, differences between mean shifts were 0.32 V off, where 0.25 was allowed and predicting no change gives 0.44. That supports a large change's direction, and not its size. The other quantities are unchecked. No measured shift was compared for Mo. Measured with Sr alone, in other stacks: the most negative of five caps of unknown dose (Kirsch et al., Applied Physics Letters, 2008), whose shifts were 0.25 to 0.6 V in size (Sivasubramani et al., VLSI Symposium 2007).", "limits": "There is no silicon channel, gate metal or fixed charge, and the layer was put at the interface by hand. The potentials have no explicit long-range electrostatics. PET-MAD's energies favour large dipoles more than r²SCAN's do, so it probably exaggerates differences between layers. The slab's free faces can set its gap. The melt's height is fixed by an assumed volume for each oxide, which the added thickness mostly repeats.", "note": "This is one small glass. Its step scatters from glass to glass by 0.6 to 1.2 V, depending on the layer, so only the mean of many is a prediction. A state's shares are as the DFT code divides it among the atoms, and another division would give other shares.", "zero_of_the_shifts": "The blank only adds HfO₂ to HfO₂, which should shift nothing, yet its vacuum step lies 0.26 ± 0.05 V from that of the stack with no layer, for an unknown cause. So the zero of these shifts is unsure by about that much, and those from the blank were mostly more negative than the measured ones.", "threshold_shift_of_all_cells_V": {"mean": -0.851, "standard_error": 0.081, "cells": 127, "mean_from_the_stack_with_no_layer": -0.588}, "r2SCAN": {"vacuum_step_hafnia_less_silica_eV": -3.34, "slab_gap_eV": 2.387, "highest_filled_state_shares": {"O": 0.93, "Si": 0.05, "Hf": 0.0, "Sr": 0.02, "Mo": 0.0}, "lowest_empty_state_shares": {"O": 0.39, "Si": 0.0, "Hf": 0.61, "Sr": 0.0, "Mo": 0.0}, "threshold_shift_V": 0.954, "largest_force_left_eV_per_angstrom": 0.094, "dopants": {"Mo": {"effective_coordination_number": 4.02, "oxygen_bond_angstrom": 1.791, "share_of_its_oxygens_on_Si": 0.22, "share_of_its_oxygens_on_Hf": 0.22}, "Sr": {"effective_coordination_number": 5.41, "oxygen_bond_angstrom": 2.52, "share_of_its_oxygens_on_Si": 0.67, "share_of_its_oxygens_on_Hf": 0.26}}, "Si_O_Si_bridges": 42, "oxygens_on_one_Si": 12, "O_O_bonds": 0}, "structure_from_the_learned_potentials": {"cell_angstrom": [10.5, 10.5, 30.0], "elements": "O Si Si Si O O O Si O O O Si Si O Si O Si Si Si O Si O O Si O O O Si Si O O O O O Si O O Si O O Si O O O O Si O O Si O O O O Si O Si O O O Si Si O O Si O O O O O O O O Hf O O Hf O O O O Hf O O Hf Hf O Hf O O O Hf O Hf O O O O O Hf O Hf O O O Hf O O Hf O O Hf Hf O O Hf O O O O Hf Hf O O O O Hf O Hf O O Hf O O O Hf O O O Hf O Hf O O Hf Sr O O Mo O Sr O Sr O O O Sr O O Sr Sr O O Mo O", "tags": "11100011111001000110111001011001110001011000001100101011000001110010000121212211121221122211111221212111221211112122221122111122221211222222112111111111111111111111", "positions_angstrom": [[4.877, 10.449, 14.276], [4.267, 4.337, 11.596], [6.292, 7.504, 9.442], [1.159, 3.825, 6.242], [6.919, 7.622, 6.258], [6.469, 1.469, 6.479], [10.157, 4.133, 10.199], [9.074, 3.653, 11.332], [1.898, 1.152, 13.082], [7.985, 2.561, 10.752], [4.315, 7.727, 14.421], [8.874, 3.632, 6.568], [10.361, 4.846, 8.743], [4.54, 0.934, 17.54], [3.841, 4.795, 6.046], [1.033, 4.197, 7.829], [7.846, 0.888, 7.157], [8.14, 0.996, 10.271], [4.743, 10.153, 10.127], [4.77, 3.497, 5.647], [6.826, 5.572, 11.906], [9.778, 0.839, 10.268], [3.052, 9.631, 15.997], [8.081, 8.376, 7.142], [1.217, 0.791, 8.479], [8.314, 4.977, 11.886], [1.856, 8.238, 7.66], [3.074, 0.238, 17.273], [0.495, 10.468, 9.69], [8.982, 2.022, 6.861], [10.392, 9.069, 9.112], [3.886, 5.862, 12.149], [5.457, 8.67, 10.18], [6.186, 6.249, 13.31], [2.26, 1.358, 7.376], [3.602, 4.779, 7.645], [3.718, 9.927, 8.869], [9.053, 2.865, 14.196], [2.317, 4.683, 5.454], [5.901, 4.236, 11.735], [3.794, 9.315, 14.455], [7.567, 8.204, 8.701], [1.594, 2.268, 6.228], [10.159, 4.002, 5.616], [4.715, 6.122, 5.724], [6.066, 3.047, 6.53], [3.941, 5.21, 14.685], [5.726, 0.893, 10.184], [0.318, 7.854, 8.135], [0.245, 6.421, 8.909], [1.451, 10.069, 10.93], [8.157, 9.908, 6.601], [2.531, 9.265, 13.415], [4.162, 3.597, 8.588], [9.749, 3.011, 12.664], [4.515, 6.235, 13.626], [7.372, 3.883, 6.006], [3.384, 2.216, 8.189], [7.768, 0.681, 8.742], [3.17, 9.232, 7.493], [5.41, 7.195, 6.734], [3.898, 4.158, 10.046], [6.624, 6.444, 10.585], [2.392, 10.428, 12.199], [5.585, 6.609, 8.249], [2.811, 0.039, 6.6], [3.883, 10.395, 11.527], [9.612, 7.793, 7.014], [8.996, 4.578, 7.89], [4.389, 8.449, 6.802], [5.712, 3.369, 8.102], [7.723, 10.499, 11.547], [4.296, 10.428, 24.118], [4.885, 7.262, 19.606], [5.768, 10.429, 22.733], [3.246, 0.053, 20.473], [3.004, 8.685, 24.49], [8.289, 6.927, 22.538], [8.398, 7.667, 12.138], [2.58, 9.888, 18.638], [0.457, 1.801, 18.866], [8.292, 3.428, 22.54], [2.143, 8.698, 20.864], [4.296, 3.428, 24.12], [6.88, 5.181, 23.024], [5.046, 10.076, 19.923], [10.467, 5.087, 18.316], [5.764, 6.929, 22.73], [0.197, 1.678, 24.541], [0.197, 8.679, 24.543], [5.859, 1.467, 19.231], [9.579, 5.052, 20.263], [8.359, 3.39, 20.322], [7.354, 0.058, 18.768], [1.037, 5.447, 16.575], [3.043, 10.429, 22.532], [5.444, 8.677, 24.546], [4.144, 4.871, 19.868], [9.548, 3.428, 24.121], [9.851, 8.689, 20.756], [1.63, 5.183, 23.019], [1.754, 1.568, 20.657], [0.702, 5.421, 13.976], [10.033, 7.1, 18.826], [1.634, 1.68, 23.017], [0.512, 6.932, 22.728], [8.738, 4.477, 14.614], [6.884, 1.678, 23.026], [7.08, 1.595, 20.893], [9.61, 1.701, 20.531], [0.751, 8.602, 19.28], [8.643, 6.909, 20.428], [5.768, 3.429, 22.733], [7.143, 5.194, 20.887], [1.632, 8.681, 23.016], [0.517, 10.43, 22.727], [0.195, 5.18, 24.543], [5.442, 5.18, 24.546], [9.049, 5.317, 17.018], [2.802, 3.491, 20.389], [9.546, 6.929, 24.12], [8.294, 10.422, 22.54], [1.863, 5.215, 20.974], [1.78, 1.228, 17.163], [7.364, 6.919, 18.866], [8.657, 10.397, 20.414], [3.041, 3.431, 22.536], [9.551, 10.426, 24.119], [8.255, 5.181, 24.494], [8.257, 1.681, 24.495], [3.145, 6.725, 20.396], [3.001, 5.185, 24.49], [4.202, 1.955, 20.249], [1.559, 3.574, 18.84], [6.882, 8.679, 23.023], [3.037, 6.938, 22.534], [0.516, 3.431, 22.728], [3.005, 1.682, 24.489], [4.293, 6.93, 24.119], [5.445, 1.678, 24.546], [6.21, 8.662, 18.935], [5.475, 5.597, 17.221], [8.255, 8.678, 24.496], [5.947, 5.368, 19.031], [1.995, 3.385, 13.939], [2.092, 7.052, 18.785], [7.708, 1.979, 14.242], [10.082, 5.622, 15.295], [3.731, 3.125, 12.437], [0.702, 0.188, 14.943], [10.254, 10.335, 18.8], [5.724, 1.654, 12.489], [7.518, 9.164, 14.33], [9.526, 7.255, 15.156], [10.044, 9.644, 13.161], [6.613, 0.304, 15.852], [6.692, 3.343, 18.982], [7.314, 8.7, 20.823], [7.06, 6.848, 15.802], [3.338, 6.498, 16.599], [6.022, 8.705, 17.031], [9.541, 3.144, 18.516], [8.405, 9.233, 12.791], [10.29, 2.378, 15.106]]}, "structure_after_r2SCAN": {"cell_angstrom": [10.5, 10.5, 30.0], "elements": "O Si Si Si O O O Si O O O Si Si O Si O Si Si Si O Si O O Si O O O Si Si O O O O O Si O O Si O O Si O O O O Si O O Si O O O O Si O Si O O O Si Si O O Si O O O O O O O O Hf O O Hf O O O O Hf O O Hf Hf O Hf O O O Hf O Hf O O O O O Hf O Hf O O O Hf O O Hf O O Hf Hf O O Hf O O O O Hf Hf O O O O Hf O Hf O O Hf O O O Hf O O O Hf O Hf O O Hf Sr O O Mo O Sr O Sr O O O Sr O O Sr Sr O O Mo O", "tags": "11100011111001000110111001011001110001011000001100101011000001110010000121212211121221122211111221212111221211112122221122111122221211222222112111111111111111111111", "positions_angstrom": [[5.025, 10.31, 14.194], [4.316, 4.222, 11.553], [6.31, 7.49, 9.422], [1.159, 3.825, 6.242], [6.919, 7.622, 6.258], [6.469, 1.469, 6.479], [10.202, 4.073, 10.173], [9.162, 3.554, 11.312], [2.058, 1.102, 13.143], [8.02, 2.499, 10.763], [4.488, 7.608, 14.212], [8.874, 3.632, 6.568], [10.361, 4.846, 8.743], [4.947, 0.518, 17.44], [3.841, 4.795, 6.046], [1.033, 4.197, 7.829], [7.846, 0.888, 7.157], [8.206, 0.956, 10.245], [4.76, 10.112, 10.105], [4.77, 3.497, 5.647], [6.909, 5.434, 11.752], [9.83, 0.827, 10.274], [3.362, 9.274, 15.926], [8.081, 8.376, 7.142], [1.217, 0.791, 8.479], [8.392, 4.874, 11.868], [1.856, 8.238, 7.66], [3.467, -0.138, 17.174], [0.535, 10.451, 9.682], [8.982, 2.022, 6.861], [10.392, 9.069, 9.112], [3.968, 5.744, 12.114], [5.454, 8.619, 10.189], [6.339, 6.088, 13.176], [2.26, 1.358, 7.376], [3.602, 4.779, 7.645], [3.718, 9.927, 8.869], [9.278, 2.733, 14.18], [2.317, 4.683, 5.454], [5.958, 4.146, 11.509], [3.948, 9.156, 14.316], [7.567, 8.204, 8.701], [1.594, 2.268, 6.228], [10.159, 4.002, 5.616], [4.715, 6.122, 5.724], [6.066, 3.047, 6.53], [4.264, 5.105, 14.664], [5.734, 0.853, 10.164], [0.318, 7.854, 8.135], [0.245, 6.421, 8.909], [1.485, 10.076, 10.941], [8.157, 9.908, 6.601], [2.609, 9.187, 13.385], [4.162, 3.597, 8.588], [9.822, 2.866, 12.616], [4.692, 6.113, 13.522], [7.372, 3.883, 6.006], [3.384, 2.216, 8.189], [7.768, 0.681, 8.742], [3.17, 9.232, 7.493], [5.41, 7.195, 6.734], [3.798, 4.073, 10.056], [6.767, 6.454, 10.549], [2.461, 10.392, 12.191], [5.585, 6.609, 8.249], [2.811, 0.039, 6.6], [3.939, 10.333, 11.529], [9.612, 7.793, 7.014], [8.996, 4.578, 7.89], [4.389, 8.449, 6.802], [5.712, 3.369, 8.102], [7.782, 10.411, 11.485], [4.858, 9.925, 23.986], [5.412, 6.763, 19.467], [6.33, 9.926, 22.601], [3.774, -0.433, 20.346], [3.565, 8.183, 24.358], [8.85, 6.425, 22.406], [8.913, 7.683, 11.778], [3.005, 9.49, 18.533], [0.97, 1.316, 18.839], [8.854, 2.926, 22.408], [2.674, 8.206, 20.742], [4.858, 2.926, 23.988], [7.442, 4.679, 22.892], [5.552, 9.571, 19.78], [11.031, 4.589, 18.208], [6.325, 6.427, 22.599], [0.759, 1.175, 24.409], [0.758, 8.177, 24.411], [6.375, 0.972, 19.089], [10.104, 4.553, 20.163], [8.88, 2.901, 20.184], [7.843, -0.452, 18.606], [1.52, 5.044, 16.464], [3.605, 9.927, 22.4], [6.006, 8.175, 24.414], [4.678, 4.381, 19.705], [10.11, 2.926, 23.989], [10.369, 8.199, 20.654], [2.192, 4.68, 22.887], [2.291, 1.091, 20.581], [0.963, 5.101, 13.882], [10.571, 6.595, 18.739], [2.195, 1.178, 22.885], [1.074, 6.429, 22.596], [8.918, 4.344, 14.593], [7.445, 1.176, 22.894], [7.596, 1.078, 20.752], [10.119, 1.194, 20.469], [1.244, 8.127, 19.178], [9.157, 6.404, 20.285], [6.33, 2.927, 22.602], [7.671, 4.705, 20.748], [2.194, 8.178, 22.884], [1.079, 9.928, 22.595], [0.757, 4.677, 24.411], [6.003, 4.677, 24.414], [9.55, 4.762, 17.015], [3.366, 3.008, 20.26], [10.108, 6.427, 23.988], [8.856, 9.92, 22.408], [2.417, 4.72, 20.85], [2.192, 0.87, 17.075], [7.888, 6.452, 18.717], [9.155, 9.898, 20.272], [3.603, 2.928, 22.404], [10.113, 9.924, 23.988], [8.816, 4.679, 24.362], [8.819, 1.178, 24.363], [3.681, 6.231, 20.261], [3.563, 4.682, 24.358], [4.74, 1.451, 20.143], [2.088, 3.074, 18.751], [7.444, 8.177, 22.892], [3.598, 6.436, 22.402], [1.078, 2.929, 22.596], [3.566, 1.179, 24.357], [4.855, 6.428, 23.987], [6.007, 1.176, 24.414], [6.713, 8.166, 18.764], [5.959, 5.159, 17.07], [8.816, 8.176, 24.364], [6.478, 4.881, 18.841], [2.46, 3.239, 14.269], [2.618, 6.603, 18.679], [8.019, 1.733, 14.334], [10.455, 5.268, 15.287], [3.917, 3.032, 12.496], [0.872, 0.13, 14.934], [10.722, 9.852, 18.698], [5.856, 1.553, 12.425], [7.662, 8.731, 14.076], [9.933, 6.922, 15.317], [10.134, 9.726, 13.168], [6.891, -0.106, 15.642], [7.201, 2.845, 18.851], [7.829, 8.211, 20.698], [7.421, 6.388, 15.476], [3.918, 6.43, 16.574], [6.306, 8.197, 16.895], [10.06, 2.628, 18.449], [8.611, 9.121, 12.606], [10.592, 2.412, 15.078]]}, "run_times": ["melt and quench of 2 cells with the learned potential PET-MAD, 64 runs (164 atoms): 2,013 to 4,847 s each on 4 vCPUs (AMD EPYC, Intel Xeon).", "r²SCAN relaxation, 128 runs (164 atoms): 104 to 1,006 s each on 16 vCPUs (AMD EPYC, Intel Xeon).", "HSE06 single point, 4 runs (164 atoms): 482 to 941 s each on 16 vCPUs (AMD EPYC, Intel Xeon)."]}